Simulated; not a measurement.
{"formula": "Ti2CrIr2AuAl2", "space_group": "P-4m2", "property": "Bader charges", "method": {"name": "r²SCAN, with Bader's analysis of the density", "program": "our DFT code", "known_error": "In our tests on over 100 crystals, our DFT code's and VASP's mean charges of an element differed by 0.01 e in the median, and by about 0.3 e at most, in perchlorates, where our DFT code's match a calculation with all the electrons."}, "notes": ["Sites are numbered by element in the order of the structure's list, and are given only where an element's atoms differ by 0.05 e or more.", "A Bader charge is not an oxidation state: in a salt it's usually smaller, and in an alloy it also counts how the atoms share the space.", "Our own script averages the atoms' charges, and gives any maximum of the density on a bond between two like atoms of a non-metal or metalloid to those atoms.", "Electrons between the atoms, as in an electride, count as an atom's unless the density has a maximum there.", "The values leave out spin–orbit coupling.", "The remaining notes are on the crystal's structure and ground state.", "r²SCAN puts the magnetic metals Cr, Fe and Co too low in energy beside many of their compounds, so one that has been made can seem unstable, most of all where that element is among its competing phases.", "r²SCAN can give a metal moments that are too large, or that the real one lacks, and can choose the wrong order."], "caution": "The crystal's structure or ground state is in some doubt; see the notes after the results.", "values": {"mean_charges_e": {"Ti": 1.44, "Cr": -0.01, "Ir": -2.61, "Au": -1.34, "Al": 1.84}, "charges_of_unlike_sites_e": {"Ir1": -2.87, "Ir2": -2.35}, "mean_basin_volumes_Å3": {"Ti": 9.2, "Cr": 13.6, "Ir": 25.5, "Au": 20.8, "Al": 6.2}}, "structure": {"cell": {"a": 4.326, "c": 6.212}, "sites": [["Ti", "2g", 0, 0.5, 0.2372], ["Cr", "1a", 0, 0, 0], ["Ir", "1b", 0.5, 0.5, 0], ["Ir", "1d", 0, 0, 0.5], ["Au", "1c", 0.5, 0.5, 0.5], ["Al", "2g", 0, 0.5, 0.7551]], "relaxed_in": "r²SCAN", "starting_structure": "a calculated one from the Open Quantum Materials Database"}, "ground_state": {"method": "r²SCAN", "program": "our DFT code", "energy_above_hull_meV_per_atom": 74, "magnetic_order": "ferromagnetic", "kind_of_order_is_decided_in_this_method": false}, "notes_on_the_results": {"notes": ["The remaining notes are on the crystal's structure and ground state.", "The magnetic order is undecided, since the lowest states are too close to rank with confidence."]}, "run_times": {"this_property": ["Our DFT code, r²SCAN single point with Bader charges (8 atoms, 784 k-points, spin-polarised): 94 s on 4 vCPUs (AMD EPYC)."]}}